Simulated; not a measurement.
{"formula": "FeAl2", "space_group": "I4/mmm", "property": "magnetocrystalline anisotropy and orbital moments", "method": {"name": "r²SCAN with spin–orbit coupling, by second variation with a local stand-in for r²SCAN's exchange–correlation kernel in the spins' response", "program": "dft", "known_error": "On 20 ferromagnetic metals in our tests, given their measured structures and orders, it had the measured easy direction for 15 and the anisotropy constant within a factor of two for 10, but another order can reverse its sign."}, "notes": ["The finest k-mesh has 5,400 points, with 54 empty bands and a smearing of 0.1 eV.", "In the calculated order, spins are opposed in all of the Fe–Fe pairs at 3.00 Å and in none at 4.24 Å. The real crystal's pattern can be another.", "The remaining notes are on the crystal's structure and ground state.", "r²SCAN can give a metal moments that are too large, or that the real one lacks, and can choose the wrong order."], "caution": "The crystal's structure or ground state is in some doubt; see the notes after the results.", "structure": {"cell": {"a": 2.998, "c": 8.444}, "sites": [["Fe", "2a", 0, 0, 0], ["Al", "4e", 0, 0, 0.3462]], "relaxed_in": "r²SCAN", "starting_structure": "a calculated one, made by putting other elements into a structure from the Materials Project or the Crystallography Open Database and relaxing it with the learned potential PET-OMat"}, "values": {"anisotropy_constant_MJ_per_m3": null}, "ground_state": {"method": "r²SCAN", "program": "dft", "energy_above_hull_meV_per_atom": 0, "magnetic_order": "antiferromagnetic"}, "notes_on_the_results": {"notes": ["None of the figures below is given as a value, since r²SCAN opens a gap that the crystal lacks in its ground state.", "Spin–orbit coupling is added to the collinear state by second variation. In r²SCAN the spin moments within atomic spheres are Fe ±0.90 μB. Without spin–orbit coupling, and on a rough k-mesh, the gap is about 0.2 eV, though the ground state's bands touch or overlap between its points.", "The easiest direction comes out as c. Spins along [1 −1 0] cost 0.0024 meV per magnetic atom more, and along [110], the hardest, 0.0171. The barrier between the first two is K = 0.0103 MJ/m³, to within about 0.0003 from the k-points and their smearing. The order has less symmetry than the crystal, and this is for the domain whose spins are reversed by the shortest step along [1 −1 1] and kept by that along [111].", "Orbital moments within atomic spheres, in second variation, with the spins along c and then along [1 −1 0], and positive where parallel to the atom's spin: Fe 0.021 and 0.020 μB.", "The remaining notes are on the crystal's structure and ground state.", "Learned potentials relaxed some other structures of this formula and put them higher, and DFT didn't calculate them, so one may still be lower."]}, "run_times": {"this_property": ["r²SCAN single point with force-theorem magnetic anisotropy (6 atoms, 675 k-points, spin-polarised): 24 s on 4 vCPUs (AMD EPYC).", "r²SCAN single point with force-theorem magnetic anisotropy (6 atoms, 675 k-points, 5,400-point k-mesh for the non-self-consistent bands, spin-polarised): 31 s on 16 vCPUs (AMD EPYC).", "pymatgen, Ewald sums of magnetic dipoles: 1 s on 4 vCPUs (AMD EPYC).", "Together these used 9.9 vCPU-minutes."]}}